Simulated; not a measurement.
{"material": "amorphous Ta₀.₇Dy₀.₃O₂.₂ on GaN", "family": "amorphous insulators on GaN and silicon carbide", "design": {"channel": "GaN", "host": "Ta", "guest": "Dy", "share": 0.3, "nitrogen": 0}, "what": "band alignment of amorphous Ta₀.₇Dy₀.₃O₂.₂ on GaN(0001)", "method": "The line-up is the mean of 10 stacks in r²SCAN, and the insulator's edges are the median of 6 vibrating cells in dielectric-dependent PBE0. All were quenched with the learned potential PET-MAD. The channel's edges are HSE06's, with spin–orbit coupling. The code is our DFT code, but for the channel's lattice and spin–orbit shift and the permittivity, which are VASP's. The interfaces are abrupt, with no interlayer. A stack has a gap if r²SCAN gives it over 0.3 eV at its one k-point. The others are averaged in, and the barriers are unsound if they are the majority. The optical permittivity is from r²SCAN in VASP.", "check_against_measurements": {"summary": "Barriers for holes were compared with 18 photoemission values from three groups, mostly of simple oxides on GaN. A change of insulator within one group's values was 0.63 eV off, against 1.03 eV for predicting no change, but among the metal oxides alone it was hardly better than predicting no change. Barriers for electrons failed the same check (1.6 eV off, no better than no change), and oxynitrides, the interface's own dipole and the other properties are unchecked.", "properties": {"barrier for holes": {"bar": "missed, with an error in a change of 0.63 eV, where 0.5 was allowed and predicting no change gives 1.03", "least_change_taken_as_resolved": "0.65 eV"}}, "failed": {"barrier for electrons": "an error in a change of 1.63 eV, against a bar of 0.50 and 1.60 for predicting no change"}}, "caveats": ["The learned potential treated Dy as Y. DFT has Dy with its 4f shell in the core, so the edges leave out any 4f levels.", "The hybrid's gaps of these glasses can miss those of real films by about 2 eV either way. Silica's is 9.9 eV against a measured 8.9 (Afanas'ev and Stesmans, 2000), and MgO's barriers on GaN are 2.3 eV for holes and 0.1 for electrons, against a measured 1.2 and 2.8 (Supardan and colleagues, 2019)."], "caution": "Some of these results are doubtful; see the notes after them.", "against_photoemission": "This very pair wasn't compared. In the check's Ta₂O₅ on GaN, the insulator's conduction edge over the channel's valence edge is 0.78 eV above one group's measured value, and the barrier for holes is 0.44 eV above one group's measured value. This design may miss by another amount.", "percent_of_stacks_with_a_gap": 100.0, "channel_gap_ev": 3.154, "values": {"electron_barrier_ev": 1.549, "hole_barrier_ev": 1.133, "insulator_gap_ev": 5.836, "density_g_cm3": 7.569, "optical_permittivity": 3.938}, "standard_errors_of_sampling": {"electron_barrier_ev": 0.105, "hole_barrier_ev": 0.102, "insulator_gap_ev": 0.137, "density_g_cm3": 0.137, "optical_permittivity": 0.079}, "definitions": "The barrier for holes is the channel's valence edge less the insulator's, and that for electrons is the insulator's conduction edge less the channel's. By our own rule, the glass's valence edge passes over one filled level for every 20 anions, which in oxides usually puts it 0.2 to 0.7 eV under the highest, and with nitrogen can put it further. Its conduction edge passes over up to as many empty levels that are spread over fewer than ten atoms.", "notes_on_the_results": {"known_limit": "Against 12 measured cases on GaN and SiC, ten of this method's conduction edges were within about 0.8 eV, as often high as low. MgO's was about 3 eV too low, and that of an oxide of Al and Ti 1.5 eV too high. So a change in the barrier for electrons between insulators was no better than predicting none. Where our DFT code holds a lanthanide's 4f shell in the core, it uses pslibrary's PAW files with an added f projector. That projector was set by agreement with VASP, so a repeat in VASP isn't wholly independent. "}, "run_times": ["r²SCAN and HSE06 on the channel's crystal in our DFT code (4 atoms): 11 s on 16 vCPUs (Intel Xeon).", "melt, quench and vibrations of the glass with PET-MAD, 6 runs (96 atoms): 2,187 to 2,338 s each on 4 vCPUs (AMD EPYC).", "r²SCAN relaxation of the glass in our DFT code, 6 runs (96 atoms): 128 to 1,449 s each on 16 vCPUs (AMD EPYC, Intel Xeon).", "levels of the glass in our DFT code, once with HSE06 and twice with dielectric-dependent PBE0, 6 runs (96 atoms): 197 to 603 s each on 16 vCPUs (AMD EPYC, Intel Xeon).", "melt and quench of the insulator on the channel with PET-MAD, 10 runs (273 atoms): 605 to 2,286 s each on 16 vCPUs (AMD EPYC, Intel Xeon).", "r²SCAN relaxation of the stack in our DFT code, 10 runs (363 atoms): 354 to 879 s each on 16 vCPUs (AMD EPYC, Intel Xeon)."]}